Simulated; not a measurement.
{"formula": "ZrRuTe", "space_group": "F-43m", "property": "Raman spectrum", "method": {"name": "harmonic modes at Γ, from force constants, Born charges and Raman tensors by perturbation theory in r²SCAN, with Placzek's formula for a powder's areas at 532 nm and 300 K, off resonance", "program": "The DFT code, with our own scripts for the modes, their symmetries and their areas", "known_error": "In our tests on 40 insulators, half of 110 measured Raman lines were met within 1.4%, and nine in ten within 7%; the line of largest area was the one that is measured strongest in 8 of 10 crystals (whose spectra we took from memory), and no efficiency was set against a measured one."}, "notes": ["Strongest means of largest area. Widths aren't calculated, and a narrow line may stand taller.", "Only a few kinds of bond are examined in naming a mode's motion, so it may also stretch others.", "The values leave out spin–orbit coupling.", "The remaining notes are on the crystal's structure and ground state.", "The gap in r²SCAN is typically 20 to 30% too narrow, by our tests."], "caution": "Some of these results are doubtful; see the notes after them.", "structure": {"cell": {"a": 6.292}, "sites": [["Zr", "4a", 0, 0, 0], ["Ru", "4c", 0.25, 0.25, 0.25], ["Te", "4b", 0.5, 0.5, 0.5]], "relaxed_in": "r²SCAN", "starting_structure": "a calculated one from the Open Quantum Materials Database"}, "values": {"lines_allowed_by_symmetry": 2, "strongest_line_cm-1": 210, "strongest_line_percent_of_area": 97, "strongest_line_efficiency_1e-9_per_cm_per_sr": 9200, "total_efficiency_1e-9_per_cm_per_sr": 9500, "lines": [{"frequency_cm-1": 181, "symmetry": "T2", "area_percent_of_strongest": 3, "kinetic_energy_and_motion": "Te 60%, Zr 24%, Ru 16%; stretches Ru–Te"}, {"frequency_cm-1": 210, "symmetry": "T2", "area_percent_of_strongest": 100, "kinetic_energy_and_motion": "Ru 52%, Zr 48%"}], "optical_modes_by_where_symmetry_allows_them": {"Raman and infrared": "2T2"}, "mean_electronic_permittivity": 15.7}, "ground_state": {"method": "r²SCAN", "program": "dft", "energy_above_hull_meV_per_atom": 0, "magnetic_order": "none"}, "notes_on_the_results": {"notes": ["With a least direct gap of only 1.46 eV in r²SCAN, the Raman strengths are rough, and in our test a gap of 1.2 eV gave ZnO the wrong strongest line. They grow fast as a gap narrows, so any error in the gap shows in them, and a laser of 2.33 eV that is near the real gap, or above it, gives other strengths, by resonance.", "Polar modes are given at their transverse frequencies, with only the Raman area that is scattered within about 15 cm⁻¹ of those. Their longitudinal and oblique waves scatter at other frequencies, up to 267 cm⁻¹, and are left out of the lines, the total and the shares.", "A separate calculation of its harmonic spectrum, by frozen waves, found no imaginary mode at its own wavevectors."]}, "run_times": {"this_property": ["r²SCAN DFPT Γ-point phonons, permittivity and Born charges with their ground state (3 atoms, 7×7×7 k-mesh, further k-points of its own for the field's response): 22 s on 4 vCPUs (Intel Xeon).", "r²SCAN DFPT Raman tensors and χ⁽²⁾ with their ground state (3 atoms, 5×5×5 k-mesh, 7×7×7 k-mesh for the density and further k-points of its own for the field's response): 23 s on 16 vCPUs (AMD EPYC).", "Together these used 7.6 vCPU-minutes."]}}